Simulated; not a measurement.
{"step": "HCOOH* → HCOO* + H*", "covered_by": "hfac*, 2 in the cell, or 1.3 a nm²", "abbreviations": {"hfac": "hexafluoroacetylacetonate, C5HO2F6"}, "face": "Rh(111)", "about": "Part of a network of reactions for the thermal atomic layer deposition of Rh on itself. The slab was cut from the crystal at rev-vdW-DF2's lattice (a = 3.811 Å), and is 6.6 Å thick, with its lowest 50% of atoms held. In rev-vdW-DF2's tests of this slab with Cl, CO and an adatom, a finer k-mesh than the energies' moved an energy of adsorption by up to 0.01 eV (0.6%), a wider cell (where the site was the same) by 0.04 eV (2.1%), and more held layers by 0.06 eV (3.0%), where the percentages are of those energies' mean size. The clean slab has no moment in rev-vdW-DF2, but r²SCAN+rVV10 has a magnetic state that is 3 meV an atom lower, which isn't used.", "method": "Plane-wave PAW DFT in our DFT code. rev-vdW-DF2 made the structures and vibrations, from starts that learned potentials proposed, and r²SCAN+rVV10, optB88-vdW and RPBE are single points on those structures. optB88-vdW is close kin to rev-vdW-DF2, so their agreement shows little. RPBE has no dispersion, so it binds large fragments too weakly, to the slab and to each other. A star marks what is adsorbed. Energies are electronic, with no zero-point energy unless they say so. PET-MAD ran with D3 dispersion. The slab is Rh100, with its lowest 50 atoms held, in a cell of 1.57 nm² by 25 Å, with a dipole correction. Its k-mesh is 2×2 shifted for structures and 3×3 for energies, which are extrapolated from a Gaussian smearing of 0.2 eV. Each energy had a search for lower electronic states. rev-vdW-DF2's also tested for a magnet, and the other methods have spin only where it found one. In a bond or a structure the slab's atoms are marked (s) and the layer's (l), and z is from the slab's highest atom under the layer alone. Atoms count as bonded within 1.22 times the sum of their covalent radii plus 0.1 Å, and hollows of different stacking aren't told apart. Wavenumbers are with the slab held still, so by the reduced mass the stretch of a bond to one of its atoms is too low, by up to about half where that atom is much the lighter. The layer is held still too, so the stretch of a heavy atom's bond to one of its light atoms can be several times too low. The layer's copies are spectators, and whatever the equation names is added to them. Every structure has that same count, which stay whole on the slab but are arranged anew, and its energy is taken against the layer alone, as its own search arranged it, which needn't be the lowest way. What is added can squeeze the spectators into the rest of a small cell, which can cost more than on a wide face at this coverage. Only a metal atom that is added, bare or in a complex, may bond to spectators, and not if one of its ligands is their like. Any other bond to one counts as another species, and so as another step. Whether such a layer would form, or last at a process's temperature, isn't tested here. Each reactant and product is at its lowest found, in a cell of its own with the whole layer.", "the_layer_alone_in_rev-vdW-DF2": {"copies_by_their_bonds": {"C to 1 Rh (×3); O to 1 Rh; O to 2 Rh": 2}}, "search": "The learned potential PET-MAD began 18 scans and 40 guesses with the bonds half made, tried tops in 64 further arrangements of the spectators, and refined the lowest. DFT tried 3 of its lowest paths, and a lower one may exist. Moves between sites, of the spectators too, are taken to be faster than the step.", "known_errors": ["Against 15 barriers of small molecules on Ru, Rh, Ir and NiAl, derived from measurements (three are those of functionals that match molecular beams, one of them RPBE), the mean absolute error was 0.41 eV (46% of the mean size) in rev-vdW-DF2, 0.50 (55%) in r²SCAN+rVV10, 0.35 (39%) in optB88-vdW and 0.16 (18%) in RPBE. On average rev-vdW-DF2 put the 7 from the gas 0.56 eV (77%) too low, the 5 splittings on the surface 0.29 eV (31%) too low and the 3 recombinations 0.28 eV (22%) too high. In rev-vdW-DF2, 29 differences between them of over 0.2 eV (0.87 on average) were 58% off, and 86% had the right sign. So rev-vdW-DF2 missed our pass mark (0.2 eV and 25%, with differences under 50% off and 85% right in sign). RPBE met it. Trends between faces are barely tested. No measured case had a halogen, a precursor or a large ligand, or was on Mo or a silicide.", "That check is of clean faces. Among spectators only two values were checked, water's binding among O on Ru and CO's barrier to burning among O on Rh (with 0.44 of a layer, against the measured 0.5), and the mean absolute error was 0.18 eV (20% of the mean size) in rev-vdW-DF2, 0.33 (37%) in r²SCAN+rVV10, 0.18 (21%) in optB88-vdW and 0.27 (30%) in RPBE. These are too few for a pass.", "A lower arrangement may exist. A fragment that is no step's reactant has seldom had such a start.", "Of 161 random states and tops on covered faces, a search twice as long from another seed found one lower by over 0.1 eV for 29 (18%), by 1.12 eV at most, and only a higher one for 25. It found one for 1 of the 2 that had none.", "In 14 random cases with no spin in the narrower cells, VASP's r²SCAN+rVV10 gave the saddles' heights over their two ends within 0.008 eV of this program's on average (1.0% of their mean size), and 0.04 eV at worst."], "outcome": "The top is a saddle that was converged on DFT's forces, with a negative curvature along its mode. DFT relaxations from its two sides gave the structures before and after it. Those could stop at 0.05 eV/Å, so either may be a shelf and no true minimum.", "top_above_the_reactants_eV": {"covered": {"rev-vdW-DF2": 0.46, "r²SCAN+rVV10": 0.47, "optB88-vdW": 0.49, "RPBE": 0.57, "range": "0.11 eV, 22% of their mean size (0.03 eV without RPBE)"}}, "top_above_the_free_molecule_eV": {"covered": {"rev-vdW-DF2": -0.42, "r²SCAN+rVV10": -0.65, "optB88-vdW": -0.47, "RPBE": 0.54, "range": "1.19 eV, 229% of their mean size (0.23 eV without RPBE)", "signs": "differ, but only by RPBE's"}, "clean": {"rev-vdW-DF2": -0.34, "r²SCAN+rVV10": -0.53, "optB88-vdW": -0.36, "RPBE": 0.38}}, "top_above_the_products_eV": {"covered": {"rev-vdW-DF2": 1.03, "r²SCAN+rVV10": 1.17, "optB88-vdW": 1.04, "RPBE": 0.97, "range": "0.20 eV, 19% of their mean size (0.14 eV without RPBE)"}, "clean": {"rev-vdW-DF2": 1.02, "r²SCAN+rVV10": 1.19, "optB88-vdW": 1.02, "RPBE": 0.88}}, "reaction_energy_eV": {"covered": {"rev-vdW-DF2": -0.58, "r²SCAN+rVV10": -0.7, "optB88-vdW": -0.55, "RPBE": -0.39, "range": "0.31 eV, 56% of their mean size (0.15 eV without RPBE)", "signs": "agree"}}, "rise_of_the_top_from_the_clean_face_eV": {"rev-vdW-DF2": -0.09, "r²SCAN+rVV10": -0.12, "optB88-vdW": -0.11, "RPBE": 0.16, "range": "0.28 eV, 233% of their mean size (0.03 eV without RPBE)", "signs": "differ, but only by RPBE's"}, "rates": {"about": "By transition-state theory, at kT/h over the highest in free energy of the top and the two sides, with no tunnelling, diffusion or count of equivalent paths. Where two fragments meet, a constant is per site, and is to be multiplied by both coverages. The adsorbate's atoms vibrate harmonically on a rigid slab, with imaginary modes and those under 50 cm⁻¹ raised to that, which understates the entropy of what is loosely bound. They leave out the layer's own vibrations and the entropy of its arrangements.", "°C": [200, 300, 400], "forward": {"rev-vdW-DF2_zero_point_change_to_the_top_eV": -0.2, "rev-vdW-DF2_prefactor_over_the_top_at_300_°C_per_s": "4.7e+12", "log10_rate_constant_per_s": {"rev-vdW-DF2": [9.9, 10.5, 10.9], "r²SCAN+rVV10": [9.8, 10.4, 10.8], "optB88-vdW": [9.5, 10.1, 10.6], "RPBE": [8.7, 9.4, 10.0], "range": [1.2, 1.1, 0.9], "range_without_RPBE": [0.4, 0.4, 0.3]}}, "backward": {"rev-vdW-DF2_zero_point_change_to_the_top_eV": -0.09, "rev-vdW-DF2_prefactor_over_the_top_at_300_°C_per_s": "2.3e+13", "log10_rate_constant_per_s": {"rev-vdW-DF2": [3.2, 5.1, 6.4], "r²SCAN+rVV10": [1.8, 3.9, 5.4], "optB88-vdW": [3.1, 5.0, 6.3], "RPBE": [3.9, 5.6, 6.8], "range": [2.1, 1.7, 1.4], "range_without_RPBE": [1.4, 1.2, 1.0]}}, "from_the_gas": {"about": "Of an ideal gas that is trapped at every collision, and then either leaves or takes this step, on 15 sites a nm². It assumes a free way to where the path begins, which may be a ready hole in the layer, so the real chance may be orders of magnitude lower.", "collisions_per_site_and_s_at_10_Pa": [12000.0, 11000.0, 10000.0], "log10_chance_per_collision_if_the_way_in_is_free": {"rev-vdW-DF2": [0.0, -0.1, -0.2], "r²SCAN+rVV10": [0.0, 0.0, 0.0], "optB88-vdW": [0.0, 0.0, -0.1], "RPBE": [-8.4, -7.5, -6.9], "range": [8.4, 7.5, 6.9], "range_without_RPBE": [0.0, 0.1, 0.2]}}}, "in_rev-vdW-DF2": {"apart": {"HCOOH*": "O to 1 Rh", "H*": "H to 3 Rh", "HCOO*": "O to 1 Rh (×2)"}, "along_the_path": {"before": {"eV_against_the_top_on_the_structures_mesh": -0.5, "parting_O4–H5_Å": 1.01, "bonded": "O to 1 Rh"}, "top": {"eV_against_the_top_on_the_structures_mesh": 0.0, "parting_O4–H5_Å": 1.4, "bonded": "O to 1 Rh; H to 2 Rh"}, "after": {"eV_against_the_top_on_the_structures_mesh": -1.01, "parting_O4–H5_Å": 3.23, "bonded": "O to 1 Rh (×2); H to 3 Rh"}}, "at_the_top": {"bonds_to_the_slab_Å": {"O1–Rh(s)": [2.08], "H5–Rh(s)": [1.8, 1.98]}, "own_bonds_Å": {"O1–C2": 1.26, "C2–H3": 1.1, "C2–O4": 1.28}, "bader_charge_e": -0.23, "bader_charges_e": {"O1": -1.06, "C2": 1.57, "H3": 0.11, "O4": -1.05, "H5": 0.19}, "work_function_eV": {"the_layer_alone": 5.93, "with_it": 5.75}, "wavenumbers_cm-1": "874i 86 102 167 223 318 351 610 684 799 960 1267 1312 1506 2960", "to_the_nearest_spectators_Å": ["C2–O(l) 2.84", "O1–O(l) 2.92"], "structure_Å": "O1 0.00 0.00 1.90; C2 -1.03 -0.19 2.59; H3 -0.96 0.08 3.67; O4 -2.16 -0.67 2.21; H5 -1.96 -1.48 1.09; Rh(s) 0.07 -0.16 -0.17; Rh(s) -1.27 -2.51 -0.22; Rh(s) -2.64 -0.15 -0.22; O(l) -1.57 2.48 1.79; O(l) 2.86 -0.59 1.79"}}, "notes": ["Some of the clean face's values are from a cell of another width."], "doubts": ["The barrier to getting through the layer from the gas has no estimate here, and may be what limits this step."], "run_times": ["a search for a fragment's layers with the learned potential PET-MAD (184 atoms): 4,902 s on 16 vCPUs (AMD EPYC).", "anneals by molecular dynamics, and relaxations with a learned potential, and not DFT (128 atoms): 99 s on one shared H100.", "relaxations with a learned potential, and not DFT (128 atoms): 2 s on one shared H100.", "rev-vdW-DF2 relaxation of a slab in our DFT code, 4 runs (128 atoms): 282 to 428 s each on 16 vCPUs (AMD EPYC).", "rev-vdW-DF2 single point on a slab in our DFT code, with a search for lower electronic states, 4 runs (128 to 133 atoms): 104 to 3,316 s each on 16 vCPUs (AMD EPYC, Intel Xeon).", "a search for a fragment's poses with the learned potential PET-MAD (105 atoms): 525 s on 16 vCPUs (AMD EPYC).", "a search for a step's saddles with the learned potential PET-MAD, 2 runs (105 to 133 atoms): 1,208 to 2,571 s each on 16 vCPUs (AMD EPYC, Intel Xeon).", "a search for a fragment's poses among spectators with the learned potential PET-MAD (133 atoms): 604 s on 16 vCPUs (AMD EPYC).", "rev-vdW-DF2 search for a saddle and its ends in our DFT code, with the learned potential PET-MAD choosing the steps (133 atoms): 5,901 s on 16 vCPUs (Intel Xeon).", "r²SCAN+rVV10 single point on a slab in our DFT code, with a search for lower electronic states, 2 runs (128 to 133 atoms): 443 to 762 s each on 16 vCPUs (AMD EPYC, Intel Xeon).", "optB88-vdW single point on a slab in our DFT code, with a search for lower electronic states, 2 runs (128 to 133 atoms): 247 to 548 s each on 16 vCPUs (Intel Xeon).", "RPBE single point on a slab in our DFT code, with a search for lower electronic states, 2 runs (128 to 133 atoms): 91 to 217 s each on 16 vCPUs (AMD EPYC, Intel Xeon).", "rev-vdW-DF2 force constants of an adsorbate by finite differences in our DFT code (133 atoms): 3,793 s on 16 vCPUs (Intel Xeon)."]}